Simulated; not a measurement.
{"property": "migration barrier of a dopant or an impurity", "host": "TiO2", "host_structure": "rutile", "guest": "B", "defect": "interstitial B", "charge": 3, "unpaired_electrons": 0, "choice_of_charge": "A rough first look in r²SCAN tried the charges +3, +1 and −1, and set aside +1 and −1, for which it had no lowest form that held its carriers. This one was taken as the only one left. It needn't be the stable one at a given Fermi level.", "definition": "The highest point of the lowest path that was found on which the guest can travel without end in at least one direction, counted from the defect's lowest form (a form is a relaxed local minimum), at a fixed charge and spin. As for diffusion in equilibrium, the path needn't pass through that form, though a guest that starts there has to get out of it first. The guest may take a host atom's site while that atom stays beside it (within 3.3 Å for the lowest form, unless the path has a lower one, and about 4.5 Å on the way, or 0.3 Å more in the larger cell). It leaves out the energy to form the defect, and any trapping at others.", "method": "Plane-wave PAW DFT in our DFT code, on the host's r²SCAN lattice, with the supercell fixed and all atoms free. Forms were relaxed from many starts and joined by climbing-image elastic bands, in r²SCAN at 420 eV, in 72 sites with one mean-value k-point. The search then went on from its low forms and hops in 270 sites with one mean-value k-point. In all it took 67 relaxations and 49 bands in r²SCAN. r²SCAN's barrier is from single points on the deciding structures, at 520 eV with 2×2×2 k-points. HSE06's adds to each of those the change from r²SCAN to HSE06 in the 72-site cell, where both relaxed the forms and the bands. HSE06 had no search of its own. The barrier has no spin polarisation. Single points at 420 eV, with the searches' k-points, then tested the lowest form and the highest saddle against r²SCAN's triplet and, if that lay under 2.5 eV above, against a start with opposite spins. Warnings about magnetism can come from those. A charged cell has a uniform background, and no correction, which would nearly cancel in a barrier. There is no zero-point, thermal, spin–orbit or added dispersion term.", "known_errors": "Against measured barriers of interstitials, r²SCAN missed 13 in covalent semiconductors, mostly silicon, by 0.11 eV on average (at worst 0.75 too low); 5 of H, Li and He in TiO₂, SnO₂ and In₂O₃ by 0.42 eV on average (at worst 1.15 too low); and 10 loosely measured ones, most in nitrides, by 0.43 eV on average (at worst 1.15 too low). HSE06 did about as well. None was of a halogen or in HfO₂, ZrO₂ or Al₂O₃, and a measured barrier can include trapping or be along a harder direction. The search can miss a lower form or path. A second one, with other random starts and twice the effort, moved 3 of 97 barriers by over 0.1 eV. VASP, on the same structures, came within 0.02 eV of 18 r²SCAN barriers of closed-shell defects in hosts with a gap, on average, and 0.11 at worst.", "migration_barrier_eV": {"r2SCAN": 0.67, "HSE06": 0.72}, "r2SCAN_barrier_is_for_travel": "along [0 0 1]", "directions": {"about": "These are r²SCAN's as relaxed, and those by extent count from form A. Directions and planes are in the conventional cell, and stand for their equivalents, which together may span more dimensions than one path does. All but the lowest had a lighter search, and so are upper bounds.", "r2SCAN_barriers_by_extent_of_travel_eV": {"along [0 0 1]": 0.67, "in all three dimensions": 1.83}}, "path": {"about": "Structures and energies here are r²SCAN's as relaxed, before the final single points, and energies count from form A. A letter stands for all of a form's copies by symmetry, and a hop may be taken either way. Up to five of the lowest forms are listed, with those on the path. Other atoms than those named may lie well off their sites.", "forms": {"A": {"r2SCAN_energy_eV": 0.0, "is": "B between the sites. Nearest to the guest are 4 O at 1.49 Å."}, "B": {"r2SCAN_energy_eV": 0.59, "is": "B between the sites. Nearest to the guest are 4 O at 1.44 to 1.53 Å."}, "C": {"r2SCAN_energy_eV": 0.89, "is": "B between the sites, with a displaced Ti atom 3.1 Å from it. Nearest to the guest are 3 O at 1.38 to 1.40 Å."}, "D": {"r2SCAN_energy_eV": 1.22, "is": "B between the sites, with a displaced Ti atom 2.9 Å from it. Nearest to the guest are 4 O at 1.49 to 1.51 Å."}, "E": {"r2SCAN_energy_eV": 1.81, "is": "B between the sites. Nearest to the guest are 4 O at 1.43 to 1.53 Å."}}, "hops": [{"hop": 1, "between": ["B", "A"], "largest_moves": "B by 1.0 Å", "r2SCAN_energies_along_it_eV": [0.59, 0.67, 0.48, 0.37, 0.0], "is_the_highest": true}], "a_sequence_of_hops_that_repeats": [1, 1], "at_the_highest_saddle": "Nearest to the guest are 3 O at 1.41 to 1.44 Å and 1 O at 1.85 Å."}, "r2SCAN_as_relaxed_by_sites_in_the_supercell_eV": {"72": 0.68, "270": 0.67, "72, for the larger cell's form and saddle": 0.68}, "structures": {"about": "The cells are the host's r²SCAN ones. The atoms are those within 4.5 Å of the guest, in Å from it, as r²SCAN relaxed them. The saddle needn't lie beside the lowest form.", "space_group": "P4_2/mnm (136)", "conventional_cell_ang": [[4.597, 0.0, 0.0], [0.0, 4.597, 0.0], [0.0, 0.0, 2.953]], "supercell_ang": [[13.791, 0.0, 0.0], [0.0, 13.791, 0.0], [0.0, 0.0, 14.767]], "lowest_form": ["B 0.00 0.00 0.00", "O 1.10 -0.71 0.71", "O -0.71 -1.10 -0.71", "O -1.10 0.71 0.71", "O 0.71 1.10 -0.71", "Ti 2.51 0.03 -0.81", "Ti 0.03 -2.51 0.81", "Ti -2.51 -0.03 -0.81", "Ti -0.03 2.51 0.81", "O 1.48 -0.94 -2.24", "O -1.48 0.94 -2.24", "O -0.94 -1.48 2.24", "O 0.94 1.48 2.24", "Ti 2.30 0.10 2.27", "Ti -2.30 -0.10 2.27", "Ti 0.10 -2.30 -2.27", "Ti -0.10 2.31 -2.27", "O -3.18 -0.89 0.73", "O 3.18 0.89 0.73", "O 0.89 -3.18 -0.73", "O -0.89 3.18 -0.73", "O -3.18 -0.94 -2.22", "O 3.18 0.94 -2.22", "O 0.94 -3.18 2.22", "O -0.94 3.18 2.22", "O -1.42 -3.69 0.72", "O 1.41 3.69 0.72", "O 3.69 -1.41 -0.72", "O -3.69 1.41 -0.72", "O 1.38 -0.87 3.68", "O 0.87 1.38 -3.68", "O -0.88 -1.38 -3.68", "O -1.38 0.88 3.68", "Ti -0.01 -2.25 3.72", "Ti 2.25 -0.02 -3.72", "Ti -2.25 0.02 -3.72", "Ti 0.01 2.25 3.73", "O 1.40 3.64 -2.18", "O -1.40 -3.65 -2.18", "O -3.65 1.40 2.19", "O 3.65 -1.40 2.19"], "highest_saddle": ["B 0.00 0.00 0.00", "O 0.80 -1.15 0.17", "O -1.39 0.23 0.17", "O 0.52 0.83 -1.05", "O 0.55 0.93 1.49", "Ti -0.35 2.31 0.21", "Ti 2.20 -0.46 -1.37", "O -1.24 -1.95 -1.32", "Ti 2.15 -0.44 1.73", "O -1.24 -1.96 1.68", "O 2.93 0.39 0.18", "Ti -0.35 -2.95 0.18", "Ti -2.66 -0.55 -1.37", "Ti -2.62 -0.58 1.71", "O -1.66 0.40 -2.76", "O 1.11 -1.35 -2.75", "O -1.22 2.74 -1.35", "Ti -0.36 1.83 -2.85", "O -1.23 2.75 1.74", "O 1.12 3.32 0.18", "O -1.65 0.39 3.12", "Ti -0.26 1.71 3.10", "O 1.10 -1.34 3.12", "O -3.48 -1.35 0.18", "Ti -0.29 -2.74 -2.75", "O 0.64 -3.65 -1.28", "O 2.89 0.46 -2.77", "O 0.65 -3.64 1.64", "O 3.39 -1.89 -1.28", "Ti -0.27 -2.75 3.13", "O 3.37 -1.88 1.63", "O -3.93 0.93 -1.28", "O 2.89 0.45 3.12", "O -3.92 0.93 1.64", "O 1.14 3.18 -2.74", "O 0.60 0.92 -4.24"]}, "warnings_in_any_run_including_those_set_aside": {"cutoff_below_recommended": "The cutoff of 420 eV is below the recommended 500 eV.", "lost_moment": "An atom or the cell lost its initial magnetic moment.", "neb_end_point": "The last end point has a residual force of 0.0621 eV/Å, so the barrier from this end point is underestimated.", "no_starting_moments": "The calculation may have missed a lower-energy magnetic state."}, "run_times": ["a first look at one charge, with several r²SCAN relaxations side by side, in our DFT code (73 atoms): 178 s on 16 vCPUs (AMD EPYC).", "a stretch of the search, which is many r²SCAN relaxations and elastic bands, in our DFT code, 2 runs (73 to 271 atoms): 3,966 to 6,107 s each on 16 vCPUs (AMD EPYC).", "r²SCAN single point, in our DFT code, 2 runs (73 atoms): 22 s each on 16 vCPUs (AMD EPYC).", "r²SCAN single point, at the higher cutoff and on the finer mesh, in our DFT code, 2 runs (271 atoms): 319 to 397 s each on 16 vCPUs (AMD EPYC).", "relaxations in r²SCAN and then in HSE06, in our DFT code (73 atoms): 63 s on 16 vCPUs (AMD EPYC).", "elastic bands in r²SCAN and then in HSE06, with their ends' relaxations, in our DFT code (73 atoms): 256 s on 16 vCPUs (AMD EPYC).", "HSE06 single point, in our DFT code (73 atoms): 45 s on 16 vCPUs (AMD EPYC).", "r²SCAN single points that test a closed shell against spin-polarised states, in our DFT code, 3 runs (73 to 271 atoms): 45 to 685 s each on 16 vCPUs (AMD EPYC)."]}